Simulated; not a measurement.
{"formula": "Sc2Ni3Ge4", "space_group": "Cmce", "property": "electric field gradients and quadrupole couplings", "method": {"name": "r²SCAN", "program": "our DFT code", "known_error": "In our tests on 74 crystals, 83 quadrupole couplings of various elements lay typically 10% from the measured ones, and within 25% four times in five, though small ones can be far off."}, "notes": ["The gradients are for atoms at rest. Vzz is the tensor's principal value of largest size. A coupling is the size of eQVzz/h, for the isotope's tabulated quadrupole moment Q (Stone, IAEA, INDC(NDS)-0833, 2021). A site's number counts its element's sites in the structure's order."], "caution": "Some of these results are doubtful; see the notes after them.", "values": {"sites": {"Sc": {"Vzz_1e21_V_per_m2": -2.05, "asymmetry": 0.81, "Vzz_axis": "at 23° to its shortest bond (to Ge)", "isotope": "45Sc", "quadrupole_coupling_size_MHz": 10.9, "highest_NQR_line_MHz": 2.17}, "Ni1": {"Vzz_1e21_V_per_m2": -2.02, "asymmetry": 0.89, "isotope": "61Ni", "quadrupole_coupling_size_MHz": 7.93, "highest_NQR_line_MHz": 4.45}, "Ni2": {"Vzz_1e21_V_per_m2": -1.67, "asymmetry": 0.59, "isotope": "61Ni", "quadrupole_coupling_size_MHz": 6.53, "highest_NQR_line_MHz": 3.45}, "Ge1": {"Vzz_1e21_V_per_m2": 9.34, "asymmetry": 0.14, "isotope": "73Ge", "quadrupole_coupling_size_MHz": 44.3, "highest_NQR_line_MHz": 7.37}, "Ge2": {"Vzz_1e21_V_per_m2": -4.96, "asymmetry": 0.61, "isotope": "73Ge", "quadrupole_coupling_size_MHz": 23.5, "highest_NQR_line_MHz": 3.79}}}, "structure": {"cell": {"a": 5.4, "b": 13.941, "c": 7.017}, "sites": [["Sc", "8f", 0, 0.1093, 0.4063], ["Ni", "4a", 0, 0, 0], ["Ni", "8e", 0.25, 0.2723, 0.25], ["Ge", "8e", 0.25, 0.4422, 0.25], ["Ge", "8f", 0, 0.182, 0.0289]], "relaxed_in": "r²SCAN", "starting_structure": "a calculated one from the Alexandria database"}, "ground_state": {"method": "r²SCAN", "program": "our DFT code", "energy_above_hull_meV_per_atom": 40, "magnetic_order": "none"}, "notes_on_the_results": {"notes": ["The gradient at Ni1 and Ni2 is less sure than the known error says. In our repeats of gradients over 0.3 × 10²¹ V/m² that passed our other checks, our DFT code's and VASP's sizes differed by over a quarter at 17 of 48 sites of Ni and 12 of 44 of Ir, against 4% of all others.", "At Ni1, Ni2, Ge1 and Ge2, a coarser mesh of k-points may change the gradient by up to a quarter, or by 0.04 × 10²¹ V/m² where it is small.", "Where the asymmetry is near 1, Vzz's sign and axis say little."]}, "run_times": {"this_property": ["Our DFT code, r²SCAN single point with electric field gradients, 2 runs (18 atoms): 17 s (756 k-points) and 29 s (360 k-points) on 16 vCPUs."]}}